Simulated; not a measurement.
{"formula": "Sc2TiAl9", "space_group": "P4/mmm", "property": "Bader charges", "method": {"name": "r²SCAN, with Bader's analysis of the density", "program": "our DFT code", "known_error": "In our tests on over 100 crystals, our DFT code's and VASP's mean charges of an element differed by 0.01 e in the median, and by about 0.3 e at most, in perchlorates, where our DFT code's match a calculation with all the electrons."}, "notes": ["Sites are numbered by element in the order of the structure's list, and are given only where an element's atoms differ by 0.05 e or more.", "A Bader charge is not an oxidation state: in a salt it's usually smaller, and in an alloy it also counts how the atoms share the space.", "Our own script averages the atoms' charges, and gives any maximum of the density on a bond between two like atoms of a non-metal or metalloid to those atoms.", "Electrons between the atoms, as in an electride, count as an atom's unless the density has a maximum there."], "values": {"mean_charges_e": {"Sc": 1.25, "Ti": 0.91, "Al": -0.38}, "charges_of_unlike_sites_e": {"Al1": -0.3, "Al2": -0.41, "Al3": -0.42, "Al4": -0.36}, "mean_basin_volumes_Å3": {"Sc": 11.4, "Ti": 12.3, "Al": 18.1}}, "structure": {"cell": {"a": 4.046, "c": 12.1}, "sites": [["Sc", "2g", 0, 0, 0.3303], ["Ti", "1a", 0, 0, 0], ["Al", "1c", 0.5, 0.5, 0], ["Al", "2e", 0, 0.5, 0.5], ["Al", "2h", 0.5, 0.5, 0.3305], ["Al", "4i", 0, 0.5, 0.1609]], "relaxed_in": "r²SCAN", "starting_structure": "a calculated one from the Alexandria database"}, "ground_state": {"method": "r²SCAN", "program": "our DFT code", "energy_above_hull_meV_per_atom": 12, "magnetic_order": "none"}, "run_times": {"this_property": ["Our DFT code, r²SCAN single point with Bader charges (12 atoms, 432 k-points): 23 s on 4 vCPUs (AMD EPYC)."]}}